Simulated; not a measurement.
{"formula": "Ti2Ni2Ga", "space_group": "P4/mbm", "property": "relaxed structure and formation energy", "method": {"name": "r²SCAN", "program": "dft", "known_error": "On alloys and other crystals with few anions or none in our tests, it missed measured formation enthalpies by 0.05 eV per atom and volumes by 1.5% on average. Its competing phases and elements may have used any of our builds. Put on one zero, their energies agreed within 0.13 meV per atom in nine of ten, but about one magnetic run in fifty ended in another state."}, "notes": ["A learned potential took the relaxation's first steps, and DFT finished it. No distortion of lower symmetry was looked for, except any that an order of spins or orbitals brings, so the crystal may be unstable against one.", "The hull is built from a list of measured and predicted phases of these elements, in the same method. Most of those were relaxed by a learned potential and then loosely by DFT, which in a few left the potential's cell as it was.", "In our tests the cohesive energies of 22 transition metals missed by 0.4 eV per atom on average, and a compound carries its elements' errors in proportion.", "The states at the Fermi level are averaged over about 0.1 eV.", "The formation energy is relative to ω-Ti (lower in r²SCAN than its usual form), ferromagnetic fcc Ni and α-Ga."], "values": {"formation_energy_eV_per_atom": -0.508, "energy_above_hull_meV_per_atom": 7, "cohesive_energy_eV_per_atom": 4.81, "band_gap_eV": 0.0, "states_at_fermi_level_per_eV_per_atom": 0.52, "unenhanced_sommerfeld_coefficient_mJ_per_K2_per_mol_of_atoms": 1.22, "density_g_per_cm3": 6.88, "volume_Å3_per_atom": 13.65, "magnetic_order": "none", "dimensions_of_bonding": 3, "is_polar": false, "nearest_neighbours_Å": {"Ni–Ni": 2.43, "Ti–Ni": 2.44, "Ni–Ga": 2.64}, "neighbours": {"Ti": "6 Ni (2 at 2.44 and 4 at 2.53 Å), 4 Ga at 2.91 Å and 2 Ti at 3.04 Å", "Ni": "1 Ni at 2.43 Å, 6 Ti (2 at 2.44 and 4 at 2.53 Å) and 2 Ga at 2.64 Å", "Ga": "4 Ni at 2.64 Å, 8 Ti at 2.91 Å and 2 Ga at 3.04 Å"}, "lowest_mixture_of_other_formulas": [{"formula": "TiNiGa", "space_group": "P-62m", "share_of_atoms": 0.6, "formation_energy_eV_per_atom": -0.58, "structure_is_from": "the Materials Project"}, {"formula": "TiNi", "space_group": "Cmcm", "share_of_atoms": 0.4, "formation_energy_eV_per_atom": -0.4, "structure_is_from": "the Materials Project"}], "energy_above_that_mixture_meV_per_atom": 0}, "structure": {"cell": {"a": 6.704, "c": 3.036}, "sites": [["Ti", "4g", 0.1708, 0.6708, 0], ["Ni", "4h", 0.3719, 0.8719, 0.5], ["Ga", "2b", 0, 0, 0.5]], "relaxed_in": "r²SCAN", "before_relaxation": {"source": "a calculated one from the Open Quantum Materials Database", "space_group": "P4/mbm", "cell": {"a": 6.723, "c": 3.047}, "sites": [["Ti", "4g", 0.17, 0.67, 0], ["Ni", "4h", 0.3718, 0.8718, 0.5], ["Ga", "2b", 0, 0, 0.5]]}}, "notes_on_the_results": {"notes": ["The crystal lies 7 meV per atom above another structure of this formula, one built by analogy with a form of Ti₂Ni₂In, in space group P4_2/mnm. That structure has a formation energy of −0.515 eV per atom and 13.6 Å³ per atom, and is listed with 20 atoms in its primitive cell. On its own mesh of k-points, that structure's gap is zero in r²SCAN.", "No lower state came from starting with parallel or opposed spins."]}, "run_times": {"relaxation_and_ground_state": ["The learned potential PET-OMat, first guess at the structure, which DFT may not use (10 atoms): 8 s on 4 vCPUs (AMD EPYC).", "r²SCAN single point, 12 runs: from 9 s (10 atoms, 224 k-points, light settings) to 31 s (10 atoms, 224 k-points, spin-polarised, light settings) on 4 vCPUs (AMD EPYC), summing to 3.2 min.", "r²SCAN single point (20 atoms, 160 k-points, spin-polarised, light settings): 13 s on 16 vCPUs (AMD EPYC).", "r²SCAN relaxation (10 atoms, 256 k-points, 5 steps): 17 s on 4 vCPUs (AMD EPYC).", "r²SCAN single point with band energies (10 atoms, 350 k-points, bands at 178 k-points): 9 s on 16 vCPUs (AMD EPYC).", "Together these used 21 vCPU-minutes."]}}